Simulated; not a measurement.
{"formula": "Li2Se", "space_group": "Fm-3m", "property": "band gap", "method": {"name": "HSE06, without phonons or spin–orbit coupling, but for the values that name the coupling", "program": "dft", "known_error": "In our tests on 150 semiconductors to which it gave 1 to 4 eV, HSE06 missed the measured gap by 0.3 eV on average, and was up to about 1 eV too narrow in ionic ones."}, "notes": ["The change that spin–orbit coupling makes to the gap is from HSE06 made self-consistent with it.", "In our tests on 16 gaps under 4 eV, HSE06 with the coupling was 0.2 eV narrower than measured on average, and it can be 1 eV narrower in an ionic crystal."], "caution": "The crystal's structure or ground state is in some doubt; see the notes after the results.", "values": {"band_gap_eV": 3.82, "gap_type": "indirect", "valence_top_at": "Γ", "conduction_bottom_at": "X", "least_direct_gap_eV": 4.39, "least_direct_gap_at": "Γ", "band_gap_with_spin_orbit_eV": 3.68, "least_direct_gap_with_spin_orbit_eV": 4.25}, "structure": {"cell": {"a": 5.985}, "sites": [["Li", "8c", 0.25, 0.25, 0.25], ["Se", "4a", 0, 0, 0]], "relaxed_in": "r²SCAN", "starting_structure": "a measured one from the Crystallography Open Database"}, "ground_state": {"method": "r²SCAN", "program": "dft", "energy_above_hull_meV_per_atom": 0, "band_gap_eV": 3.48, "magnetic_order": "none"}, "notes_on_the_results": {"notes": ["The remaining notes are on the crystal's structure and ground state.", "Learned potentials relaxed some other structures of this formula and put them higher, and DFT didn't calculate them, so one may still be lower."]}, "run_times": {"this_property": ["HSE06 single point with band energies (3 atoms, 5×5×5 k-mesh, bands at 2 k-points): 6 s on 16 vCPUs (AMD EPYC).", "r²SCAN+SOC single point with band energies (3 atoms, 5×5×5 k-mesh, with a search for the band edges over many further k-points): 6 s on 4 vCPUs (AMD EPYC).", "HSE06+SOC single point with band energies (3 atoms, 5×5×5 k-mesh, bands at 1 k-point): 17 s on 16 vCPUs (AMD EPYC).", "Together these used 6.5 vCPU-minutes."]}}